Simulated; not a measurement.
{"material": "amorphous Zr₆₃Si₂₂Hf₁₅ oxynitride with 11% N", "family": "amorphous high-κ oxides", "design": {"base": "Zr", "second": "Si", "second_percent": 22, "third": "Hf", "third_percent": 15, "fourth": null, "fourth_percent": 0, "nitrogen": 11}, "nominal_atomic_percent": {"Hf": 5.18, "N": 7.2, "O": 58.27, "Si": 7.6, "Zr": 21.76}, "method": "One cell of this glass, which learned potentials quenched from the melt and DFT then relaxed. One cell's values scatter about the glass's. Springs kept the hot anions from pairing. So fast a quench leaves more disorder than a real glass has, and the composition may really crystallise or unmix. VASP then calculated the cells in r²SCAN+rVV10 at one k-point, without spin. A cell counts as relaxed if no force is over 0.15 eV/Å. A learned potential proposes how the ions follow a strain or a field, and directions in which it slides are pinned. That can leave one cell's modulus a fifth too high. The moduli are Voigt's averages, an upper bound. Neighbours are counted within 1.32 times the cation's usual distance to its three nearest anions, and their means are over the cations. The mean bond length averages each kind of bond's median. The formation energy is from the elements' crystals and molecules, whose runs had their own cutoff and k-meshes, with no correction. The electrons' responses are plain r²SCAN's. The spectrum is of independent electrons on a finer mesh, with the empty bands raised by HSE06's shift. Tauc's line is fitted where α is 30,000 to 200,000 per cm, and no gap is given where it ends well below the cells' lowest transitions. The index is at 633 nm, from ε∞ in a finite field, with that spectrum's dispersion.", "check_against_measurements": {"summary": "Against measurements on dense films and bulk glasses of oxides and oxynitrides, this method's mean error, and its root-mean-square error in a change, were: density 1% low and 5% (45 cases); Young's modulus 18% low and 21% (29 cases); index 1% high and 3% (34 cases); dielectric constant κ 3% low and 37% (76 cases); Tauc gap 13% low and 23% (31 cases, and 1 with no value). Over amorphous materials of all sorts, they were 1% high and 2% for 50 bond lengths, and 1% high and 13% for 53 coordination numbers. No formation energy or thermal conductivity was compared.", "properties": {"density": {"bar": "met", "least_change_taken_as_resolved": "12%"}, "Young's modulus": {"bar": "missed, with an error in a change of 21% (23% among films), against a bar of 11% and 64% for predicting no change", "least_change_taken_as_resolved": "26%"}, "refractive index": {"bar": "missed, with an error in a change of 4.1% among films, against a bar of 3.5% and 19% for predicting no change", "least_change_taken_as_resolved": "7%"}, "dielectric constant κ": {"bar": "missed, with an error in a change of 37% (45% among films), against a bar of 15% and 90% for predicting no change", "least_change_taken_as_resolved": "57%"}, "Tauc gap": {"bar": "missed, with an error in a change of 23%, against a bar of 9% and 39% for predicting no change", "least_change_taken_as_resolved": "26%"}, "mean bond length": {"bar": "missed, with an error in a change of 2.7% among films, against a bar of 2% and 22% for predicting no change", "least_change_taken_as_resolved": "4%"}, "mean coordination number": {"bar": "missed, with an error in a change of 13% (15% among films), against a bar of 10% and 69% for predicting no change", "least_change_taken_as_resolved": "17%"}}}, "known_limit": "In the comparison with measurements, five of nine films with much La or Zr had a calculated κ of 1.6 to 1.8 times the measured one, though two of LaLuO₃ had a third too little. So a rise in κ that comes from adding either may not be real.", "atoms_in_the_cell": {"Hf": 5, "N": 8, "O": 60, "Si": 8, "Zr": 23}, "density_g_per_cm3": 5.369, "youngs_modulus_gpa": 132.047, "mean_coordination": 5.806, "mean_bond_length_angstrom": 2.058, "formation_energy_ev_per_atom": -3.247, "static_dielectric_constant": 16.183, "refractive_index": 2.11, "tauc_gap_ev": 4.211, "bulk_modulus_gpa": 110.464, "shear_modulus_gpa": 50.757, "electronic_dielectric_constant": 4.282, "hse06_gap_between_levels_at_gamma_ev": 3.828, "failures": [], "structure_from_the_learned_potential": {"cubic_cell_side_angstrom": 10.895, "positions_angstrom": {"Hf": [[6.394, 1.292, 9.158], [6.836, 1.531, 1.57], [8.932, 7.852, 6.901], [0.574, 7.665, 4.835], [6.049, 6.319, 7.616]], "N": [[6.842, 1.475, 7.02], [7.516, 7.453, 8.633], [2.431, 8.952, 8.848], [0.805, 0.47, 7.843], [1.625, 2.362, 9.598], [2.634, 10.839, 3.437], [3.49, 0.368, 6.126], [1.691, 7.89, 3.096]], "O": [[4.639, 7.791, 7.964], [2.528, 3.054, 6.798], [10.567, 8.95, 7.66], [9.566, 6.56, 5.454], [10.13, 6.607, 8.152], [4.856, 1.98, 2.335], [4.877, 2.648, 8.616], [9.838, 1.844, 6.51], [5.58, 4.776, 2.965], [9.974, 2.943, 9.66], [8.67, 9.37, 9.758], [7.268, 6.725, 1.404], [6.083, 10.615, 2.102], [0.024, 1.375, 0.694], [6.437, 8.534, 10.646], [3.71, 4.005, 0.253], [4.999, 7.466, 3.126], [10.582, 2.701, 3.246], [6.907, 4.595, 7.016], [9.862, 7.606, 3.11], [0.3, 9.706, 10.546], [1.615, 6.172, 8.821], [9.777, 8.975, 5.206], [10.314, 7.254, 0.024], [8.39, 10.045, 7.064], [5.904, 9.906, 6.084], [8.291, 3.553, 5.255], [9.522, 5.083, 2.405], [5.362, 1.357, 0.006], [7.311, 2.869, 3.108], [1.289, 6.601, 6.356], [3.701, 0.452, 8.835], [4.792, 5.464, 9.1], [6.223, 4.415, 0.312], [4.174, 9.031, 1.365], [7.127, 8.747, 3.71], [10.489, 0.455, 4.334], [6.13, 10.167, 8.678], [7.565, 3.027, 9.145], [4.789, 3.237, 4.997], [10.74, 10.081, 2.153], [1.304, 9.602, 5.498], [8.476, 9.093, 1.411], [3.707, 8.841, 5.374], [0.258, 5.658, 4.012], [2.725, 5.201, 2.656], [4.404, 6.511, 0.357], [0.575, 4.046, 0.631], [5.215, 6.084, 5.66], [10.866, 4.329, 7.328], [2.11, 2.678, 2.812], [8.602, 5.189, 10.364], [7.781, 0.784, 10.629], [2.007, 7.549, 0.35], [2.716, 0.704, 0.507], [8.287, 3.05, 0.856], [8.612, 0.67, 2.328], [7.907, 0.268, 4.808], [7.797, 5.768, 3.883], [7.095, 7.505, 6.19]], "Si": [[0.551, 5.804, 7.54], [8.585, 3.6, 10.276], [4.874, 5.048, 10.698], [9.473, 6.072, 3.801], [7.203, 10.859, 6.272], [7.133, 9.021, 9.26], [0.379, 2.709, 10.68], [2.775, 10.184, 5.009]], "Zr": [[0.869, 2.508, 7.65], [8.345, 7.156, 10.672], [6.216, 8.559, 1.788], [0.408, 8.24, 1.566], [7.488, 4.761, 1.931], [3.631, 2.264, 10.204], [5.592, 8.067, 4.968], [8.278, 3.002, 7.165], [3.261, 7.142, 2.093], [0.764, 4.318, 2.589], [6.453, 4.606, 4.897], [0.438, 8.045, 9.243], [0.867, 0.963, 2.779], [8.938, 2.0, 4.116], [3.989, 0.059, 1.906], [3.306, 7.171, 9.494], [1.75, 10.864, 9.536], [3.98, 3.561, 3.112], [10.479, 10.643, 6.408], [8.9, 9.684, 3.451], [4.242, 2.14, 6.654], [9.382, 10.636, 0.412], [4.122, 9.793, 7.564]]}}, "structure_relaxed_by_dft": {"cubic_cell_side_angstrom": 10.986, "positions_angstrom": {"Hf": [[6.446, 1.257, 9.252], [6.881, 1.533, 1.554], [9.015, 7.951, 6.944], [0.572, 7.761, 4.848], [6.111, 6.396, 7.679]], "N": [[6.836, 1.428, 7.087], [7.595, 7.528, 8.696], [2.462, 9.035, 8.918], [0.911, 0.494, 7.861], [1.626, 2.351, 9.741], [2.644, 10.936, 3.447], [3.545, 0.339, 6.161], [1.681, 7.924, 3.09]], "O": [[4.683, 7.862, 8.046], [2.524, 2.986, 6.949], [10.644, 9.079, 7.752], [9.642, 6.667, 5.479], [10.246, 6.71, 8.187], [4.895, 1.977, 2.348], [4.939, 2.647, 8.669], [9.89, 1.858, 6.721], [5.638, 4.786, 3.018], [10.093, 2.96, 9.806], [8.734, 9.445, 9.867], [7.374, 6.785, 1.434], [6.121, 10.697, 2.06], [0.028, 1.392, 0.782], [6.513, 8.554, 10.75], [3.773, 4.023, 0.213], [5.058, 7.514, 3.151], [10.653, 2.735, 3.296], [6.953, 4.647, 7.081], [9.938, 7.688, 3.142], [0.306, 9.834, 10.606], [1.642, 6.293, 8.868], [9.881, 9.081, 5.258], [10.389, 7.355, 0.005], [8.47, 10.134, 7.1], [5.971, 9.952, 6.143], [8.233, 3.475, 5.271], [9.59, 5.143, 2.428], [5.421, 1.443, 10.979], [7.365, 2.869, 3.058], [1.291, 6.732, 6.387], [3.782, 0.452, 8.87], [4.86, 5.548, 9.184], [6.28, 4.533, 0.332], [4.227, 9.088, 1.408], [7.189, 8.842, 3.739], [10.54, 0.484, 4.384], [6.198, 10.223, 8.783], [7.665, 2.978, 9.212], [4.791, 3.277, 5.055], [10.827, 10.164, 2.184], [1.33, 9.694, 5.506], [8.547, 9.193, 1.445], [3.762, 8.922, 5.368], [0.244, 5.722, 4.056], [2.765, 5.229, 2.673], [4.392, 6.558, 0.363], [0.599, 4.055, 0.699], [5.279, 6.167, 5.729], [0.064, 4.417, 7.37], [2.116, 2.708, 2.892], [8.676, 5.216, 10.378], [7.839, 0.773, 10.727], [2.022, 7.652, 0.349], [2.81, 0.68, 0.449], [8.315, 3.091, 0.832], [8.664, 0.666, 2.345], [7.957, 0.282, 4.847], [7.871, 5.779, 3.943], [7.169, 7.575, 6.254]], "Si": [[0.582, 5.909, 7.578], [8.664, 3.616, 10.339], [4.914, 5.11, 10.78], [9.546, 6.143, 3.832], [7.261, 10.928, 6.312], [7.2, 9.069, 9.359], [0.395, 2.711, 10.844], [2.816, 10.269, 5.024]], "Zr": [[0.818, 2.551, 7.814], [8.417, 7.179, 10.749], [6.289, 8.619, 1.81], [0.413, 8.318, 1.565], [7.538, 4.798, 1.961], [3.673, 2.295, 10.231], [5.661, 8.142, 5.002], [8.24, 2.967, 7.187], [3.297, 7.197, 2.118], [0.767, 4.36, 2.653], [6.46, 4.666, 4.95], [0.43, 8.141, 9.319], [0.851, 0.974, 2.851], [8.962, 2.004, 4.068], [4.029, 0.048, 1.903], [3.339, 7.253, 9.572], [1.806, 10.945, 9.603], [4.006, 3.565, 3.132], [10.594, 10.754, 6.486], [8.982, 9.765, 3.498], [4.257, 2.137, 6.715], [9.446, 10.713, 0.432], [4.164, 9.863, 7.617]]}}, "run_times": ["melt and quench on the learned potential PET-MAD-S 1.6 (with VASP's single points, to correct its pressure), 6 runs (96 to 104 atoms): 5,183 to 6,110 s each on 4 vCPUs (Intel Xeon).", "r²SCAN+rVV10 relaxation in VASP, 6 runs (96 to 104 atoms): 220 to 741 s each on 16 vCPUs (AMD EPYC, Intel Xeon).", "r²SCAN response to a field in VASP, 4 runs (96 to 104 atoms): 852 to 3,499 s each on 16 vCPUs (AMD EPYC, Intel Xeon).", "r²SCAN+rVV10 force constants in VASP, 4 runs (96 to 104 atoms): 635 to 858 s each on 16 vCPUs (AMD EPYC).", "r²SCAN+rVV10 elastic constants in VASP, 6 runs (96 to 104 atoms): 802 to 991 s each on 16 vCPUs (AMD EPYC, Intel Xeon).", "HSE06 levels in VASP, 4 runs (96 to 104 atoms): 225 to 279 s each on 16 vCPUs (AMD EPYC, Intel Xeon).", "r²SCAN optical spectrum in VASP, 4 runs (96 to 104 atoms): 644 to 1,209 s each on 16 vCPUs (AMD EPYC, Intel Xeon)."]}